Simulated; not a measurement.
{"formula": "In5Ga2Sn2", "space_group": "C2/m", "property": "plasma frequency and Fermi velocity", "method": {"name": "r²SCAN", "program": "The DFT code and BoltzTraP2 26.3.1", "known_error": "In our tests on 28 metals, its plasma frequencies missed the measured ones by 13% in the median and were mostly too high, most of all in the magnets Fe and FeSn, at 1.7 and 2.6 times the measured."}, "notes": ["BoltzTraP2 interpolated the bands from 15892 irreducible k-points. The sums over the Fermi surface are at 300 K, without spin–orbit coupling. The plasma frequency is Drude's, unscreened. All electrons are taken to have one mean free path λ, which isn't calculated. Correlations that make electrons heavier are left out.", "The remaining notes are on the crystal's structure and ground state.", "r²SCAN puts grey tin, the reference for Sn, about 0.1 eV per atom too far below white tin, the metal (against the real difference in Mehl et al., arXiv:2010.07168). So a metal's formation energy can be about 0.1 eV too high for each Sn atom, as our fit to measured intermetallics also finds, with a wide scatter. That changes its energy above the hull only where elemental Sn is a competing phase."], "values": {"plasma_frequency_eV": 5.56, "rms_fermi_velocity_1e5_m_per_s": 9.3, "resistivity_times_mean_free_path_1e-16_ohm_m2": 15.7, "lowest_plasma_frequency_eV": 4.92, "highest_plasma_frequency_eV": 6.13, "resistivity_times_mean_free_path_along_best_axis_1e-16_ohm_m2": 13.3, "resistivity_times_mean_free_path_along_worst_axis_1e-16_ohm_m2": 20.0}, "structure": {"cell": {"a": 13.598, "b": 4.523, "c": 7.7, "beta": 97.04}, "sites": [["In", "2a", 0, 0, 0], ["In", "4i", 0.148, 0, 0.5494], ["In", "4i", 0.3315, 0, 0.9207], ["Ga", "4i", 0.2468, 0, 0.2571], ["Sn", "4i", 0.466, 0, 0.291]], "relaxed_in": "r²SCAN", "starting_structure": "a calculated one from the Alexandria database"}, "ground_state": {"method": "r²SCAN", "program": "dft", "energy_above_hull_meV_per_atom": 71, "magnetic_order": "none"}, "notes_on_the_results": {"notes": ["The plasma frequency is 6.13 eV along b, 5.55 at 5° from c and 4.92 at 5° from the normal to the bc plane, with a root mean square of 5.56. On their own k-mesh, these sums have 0.36 states per eV and atom at the Fermi level.", "The resistivity times λ is 13.3 × 10⁻¹⁶ Ω m² along b, 15.2 at 7° from c and 20.0 at 7° from the normal to the bc plane, with a harmonic mean of 15.7."]}, "run_times": {"this_property": ["r²SCAN single point with band energies, 19 runs (9 atoms, 200 k-points): from 13 s (bands at 320 k-points) to 2.3 min (bands at 2,270 k-points) on 16 vCPUs (Intel Xeon), summing to 18 min.", "BoltzTraP2, band interpolation and Boltzmann transport, 4 runs (9 atoms): from 8 s (6 bands, 106 irreducible k-points) to 21 s (7 bands, 1,968 irreducible k-points) on 4 vCPUs (Intel Xeon), summing to 51 s.", "BoltzTraP2, band interpolation and Boltzmann transport, 2 runs (9 atoms, 7 bands): 66 s (5,441 irreducible k-points) and 16 min (15,892 irreducible k-points) on 32 vCPUs.", "Together these used 14 vCPU-hours."]}}